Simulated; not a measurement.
{"formula": "RhGeTe", "space_group": "Pbca", "property": "point defect", "of": {"defect": "interstitial H"}, "method": {"name": "DD-RSH-CAM supercell at one k-point, with the atoms held where r²SCAN left them after a search in PBEsol, and corrected for its size", "program": "VASP 6.6.1, with our DFT code for the band gap and the permittivities, and pydefect 0.10.1 for the correction", "known_error": "Hydrogen's levels were 0.13 eV from measured ones on average in eight semiconductors."}, "notes": ["Charges from +1 to −1 were calculated, in a supercell of 96 atoms whose images lie 12.8 Å apart. There, at one mean-value k-point, away from Γ, VASP relaxed 14 defect structures with PBEsol, and then, with r²SCAN, the best at each charge that the defect held. A relaxation stops, often at its first step in the second functional, once it is predicted to gain under 4 meV more in the first or 8 meV in the second, and that gain is counted. One that runs out of steps may have up to 50 meV left. The size correction (after Kumagai and Oba) uses a static permittivity of 26 to 29 by axis, from our DFT code's perturbation theory with r²SCAN. That functional gives this crystal a direct gap of only 0.49 eV, so the permittivity is a rough one, from a coarse k-mesh that avoids the points of high symmetry.", "This method can miss carriers that trap themselves on low-spin Co in its oxides, so it may miss one on Rh here, and a shallow level may in truth be deep.", "Only its likeliest places were calculated, so a lower one may have been missed. Only the nearest neighbours are listed, so longer bonds may be left out.", "A shallow level's depth isn't the hybrid's own, since the model takes its mass and permittivity from the study in r²SCAN."], "caution": "Some of these results are doubtful; see the notes after them.", "structure": {"cell": {"a": 6.39, "b": 6.423, "c": 11.611}, "sites": [["Rh", "8c", 0.0035, 0.1126, 0.1105], ["Ge", "8c", 0.1549, 0.7322, 0.5699], ["Te", "8c", 0.1161, 0.5022, 0.8261]], "relaxed_in": "r²SCAN", "starting_structure": "a calculated one from the Materials Project"}, "values": {"host_band_gap_eV": 0.5, "stable_charges": [1, 0], "transition_levels": [{"charges": "+1/0", "above_valence_band_eV": 0.5, "below_conduction_band_eV": 0.0, "kind": "shallow donor"}]}, "ground_state": {"method": "r²SCAN", "program": "our DFT code", "energy_above_hull_meV_per_atom": 0, "magnetic_order": "none"}, "notes_on_the_results": {"notes": ["Those differ slightly, which adds to the error of any difference between the runs, and can by itself fail a check.", "VASP then ran DD-RSH-CAM on two of the defect's structures and on the perfect cell, with the atoms held. Those are the states that were stable in r²SCAN or might become so, and the hybrid hasn't tested any other charge. The valence-band top is the perfect cell's highest level, moved by r²SCAN's step from its k-point to the true top, and the gap of 0.5 eV is DD-RSH-CAM's by our DFT code. These values leave out spin–orbit coupling, which hardly changes the ground state's gap. DD-RSH-CAM's share of exact exchange falls from 100% at short range to 4% at long range, which is the inverse of the crystal's electronic permittivity, and is half way between at 0.4 Å. Where a band edge is made of d levels whose shell isn't full, DD-RSH-CAM's gap can be far too wide: by 1 to 3 eV in the monoxides from MnO to NiO (Liu et al., 2020, J. Phys.: Condens. Matter 32, 015502). In our tests it is 0.7 eV too wide in TiO₂, whose shell is empty, and in LiCoO₂, whose cobalt has no moment, it is 6.5 eV where HSE06 gives 4.2.", "As the Fermi level rises through the gap, the defect's charge goes from +1 to 0. (+1/0) is shallow: no deeper state of its electron was found, and a hydrogen-like model with a calculated band mass of 0.51 free-electron masses binds it by under 0.01 eV. No negative state was found to be stable in the gap.", "Counting from the valence-band top, the study from r²SCAN's energies, in HSE06's gap of 0.7 eV, has (+1/0) shallow, under 0.01 eV from the conduction-band bottom by a hydrogen-like model.", "At a charge of +1, it has 2 Rh at 1.69 to 1.80 Å.", "In DD-RSH-CAM some of the charge is in a band at a charge of 0, so that state is left out.", "These further numbers aren't settled. A state at a charge of 0 isn't counted, since some of the charge is in a band. If it is counted, then by DD-RSH-CAM's own states, at +1 and 0, (+1/0) lies 0.11 eV inside the conduction band. The energy of so spread an electron depends on the cell. At its one k-point, the perfect crystal's lowest empty level lies 0.29 eV above the conduction-band bottom, and the electron gains up to 0.07 eV by exchange with itself.", "The remaining notes are on the crystal's structure and ground state.", "The ground state's band edges weren't searched for again with spin–orbit coupling, so its gap with that may be too wide.", "In r²SCAN, a gap as narrow as this crystal's is often half the real one, or less."]}, "run_times": {"this_property": ["Our DFT code, r²SCAN DFPT permittivity and Born charges with their ground state (24 atoms, 90 k-points, further k-points of its own for the field's response): 3.7 min on 16 vCPUs (AMD EPYC).", "Our DFT code, RPA@r²SCAN dielectric matrix at one q-point with its ground state (24 atoms, 2 k-points, 1,988 empty bands, 150 eV screening cutoff): 1.8 min on 16 vCPUs (AMD EPYC).", "Our DFT code, DD-RSH-CAM single point, 2 runs (24 atoms, 54 k-points): 5.7 to 5.9 min each on 32 vCPUs (AMD EPYC).", "Our DFT code, DD-RSH-CAM's screened stand-in single point with band energies (24 atoms, 54 k-points, bands at 5 k-points): 8.4 min on 32 vCPUs (AMD EPYC).", "Our DFT code, r²SCAN single point (24 atoms, 18 k-points): 15 s on 4 vCPUs (Intel Xeon 6975P-C).", "Our DFT code, HSE06 single point with band energies (24 atoms, 54 k-points, bands at 5 k-points): 7.0 min on 32 vCPUs (AMD EPYC).", "Our DFT code, HSE06 single point (24 atoms, 54 k-points): 3.8 min on 32 vCPUs (AMD EPYC).", "Our DFT code, r²SCAN single point with band energies (24 atoms, 75 k-points, bands at 4 k-points): 35 s on 4 vCPUs (Intel Xeon 6975P-C).", "Our DFT code, r²SCAN DFPT permittivity and Born charges with their ground state (24 atoms, 18 k-points): 9.4 min on 16 vCPUs (AMD EPYC).", "Our DFT code, r²SCAN DFPT Γ-point phonons with their ground state (24 atoms, 18 k-points): 90 min on 16 vCPUs (AMD EPYC).", "pydefect, finite-size charge corrections, 15 runs: 2 to 3 s each on 4 vCPUs (AMD EPYC), summing to 39 s.", "Its runs, timed or not, include those on the perfect crystal, and the semilocal search for the defect's structures."]}}